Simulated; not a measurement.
{"material": "amorphous Ti₀.₆Hf₀.₄O₂ on 4H-SiC", "family": "amorphous insulators on GaN and silicon carbide", "design": {"channel": "4H-SiC", "host": "Ti", "guest": "Hf", "share": 0.4, "nitrogen": 0}, "what": "one cell of amorphous Ti₀.₆Hf₀.₄O₂", "formula": "Hf14Ti21O70", "method": "Quenched from the melt with the learned potential PET-MAD, which also gave the vibrations, and relaxed with its cell in r²SCAN (our DFT code). The gap with vibrations is from one snapshot, so its difference from the gap at rest is noisy. A gap is at Γ. It passes over one filled level for every 20 anions, and up to as many empty ones that are spread over fewer than ten atoms. The optical permittivity is from r²SCAN in VASP.", "check_against_measurements": {"summary": "Barriers for holes were compared with 18 photoemission values from three groups, mostly of simple oxides on GaN. A change of insulator within one group's values was 0.63 eV off, against 1.03 eV for predicting no change, but among the metal oxides alone it was hardly better than predicting no change. Barriers for electrons failed the same check (1.6 eV off, no better than no change), and oxynitrides, the interface's own dipole and the other properties are unchecked.", "properties": {"barrier for holes": {"bar": "missed, with an error in a change of 0.63 eV, where 0.5 was allowed and predicting no change gives 1.03", "least_change_taken_as_resolved": "0.65 eV"}}, "failed": {"barrier for electrons": "an error in a change of 1.63 eV, against a bar of 0.50 and 1.60 for predicting no change"}}, "known_limit": "Against 12 measured cases on GaN and SiC, ten of this method's conduction edges were within about 0.8 eV, as often high as low. MgO's was about 3 eV too low, and that of an oxide of Al and Ti 1.5 eV too high. So a change in the barrier for electrons between insulators was no better than predicting none.", "caveats": ["By our own rule, a cell is partly crystallised if its cations' strongest Bragg peak is over half a perfect crystal's. Glassy ones have 0.15 to 0.4 of it, and some lie between.", "The hybrid's gaps of these glasses can miss those of real films by about 2 eV either way. Silica's is 9.9 eV against a measured 8.9 (Afanas'ev and Stesmans, 2000), and MgO's barriers on GaN are 2.3 eV for holes and 0.1 for electrons, against a measured 1.2 and 2.8 (Supardan and colleagues, 2019)."], "quench_ps": 13.8, "partly_crystallised": false, "density_g_cm3": 5.847, "optical_permittivity_zz": 4.7, "gap_ev": {"r2scan": 3.479, "hse06": 4.631, "dielectric_dependent_pbe0": 5.039, "dielectric_dependent_pbe0_with_vibrations": 4.925}, "cations": {"Hf": {"anions_around": 6.357, "median_bond_angstrom": 2.101}, "Ti": {"anions_around": 5.571, "median_bond_angstrom": 1.928}}, "largest_force_left_ev_angstrom": 0.068, "structure_from_learned_potential": {"lattice_angstrom": [[11.067, 0.0, 0.0], [0.0, 11.067, 0.0], [0.0, 0.0, 11.067]], "sites_fractional": [["O", 0.5473, 0.3661, 0.449], ["O", 0.5068, 0.2531, 0.6718], ["O", 0.018, 0.1128, 0.5719], ["O", 0.9402, 0.126, 0.052], ["O", 0.5433, 0.8996, 0.3286], ["O", 0.769, 0.3279, 0.8533], ["O", 0.0706, 0.3231, 0.8437], ["Ti", 0.4675, 0.5787, 0.7619], ["Ti", 0.6394, 0.7429, 0.9697], ["O", 0.2419, 0.187, 0.1504], ["Ti", 0.7009, 0.6028, 0.5994], ["O", 0.3882, 0.9839, 0.6398], ["O", 0.6621, 0.5173, 0.0268], ["Ti", 0.7372, 0.5133, 0.8725], ["Ti", 0.077, 0.0283, 0.4293], ["O", 0.0389, 0.5307, 0.4671], ["Hf", 0.9708, 0.6533, 0.9942], ["O", 0.0461, 0.9865, 0.2613], ["O", 0.1618, 0.5012, 0.0123], ["O", 0.3896, 0.7019, 0.6874], ["Hf", 0.8258, 0.0991, 0.6387], ["Hf", 0.2936, 0.1074, 0.9744], ["Ti", 0.5231, 0.092, 0.6838], ["O", 0.8196, 0.5299, 0.7143], ["O", 0.3837, 0.7825, 0.4334], ["O", 0.2032, 0.3739, 0.2914], ["Ti", 0.8314, 0.8482, 0.4768], ["O", 0.4821, 0.7119, 0.0323], ["O", 0.4237, 0.0287, 0.0728], ["O", 0.1172, 0.7319, 0.2935], ["Hf", 0.4968, 0.7733, 0.2138], ["O", 0.8588, 0.9156, 0.6657], ["O", 0.362, 0.5107, 0.455], ["O", 0.8835, 0.7164, 0.3726], ["Ti", 0.5623, 0.0443, 0.9969], ["O", 0.1432, 0.7255, 0.026], ["Hf", 0.4664, 0.4675, 0.3057], ["O", 0.6779, 0.7639, 0.141], ["O", 0.447, 0.2986, 0.2234], ["Hf", 0.6219, 0.2545, 0.1689], ["O", 0.7074, 0.7589, 0.543], ["O", 0.0106, 0.8778, 0.4751], ["O", 0.9492, 0.6889, 0.6007], ["Ti", 0.0531, 0.7008, 0.4348], ["Ti", 0.9875, 0.8178, 0.702], ["Hf", 0.4163, 0.9579, 0.4574], ["Hf", 0.3061, 0.2002, 0.3272], ["O", 0.8908, 0.3567, 0.3548], ["O", 0.4623, 0.0977, 0.8511], ["O", 0.7784, 0.895, 0.311], ["Ti", 0.2138, 0.3692, 0.1178], ["O", 0.5316, 0.6295, 0.2981], ["Ti", 0.8318, 0.7641, 0.217], ["Ti", 0.3398, 0.6635, 0.5325], ["O", 0.5458, 0.5418, 0.6109], ["O", 0.0413, 0.348, 0.6008], ["O", 0.2041, 0.1331, 0.7785], ["O", 0.6139, 0.6502, 0.8153], ["O", 0.677, 0.1122, 0.752], ["O", 0.2886, 0.9351, 0.891], ["O", 0.9495, 0.8097, 0.1106], ["O", 0.0562, 0.309, 0.1025], ["Ti", 0.6144, 0.276, 0.8295], ["Hf", 0.3051, 0.6415, 0.0485], ["O", 0.5903, 0.2227, 0.9869], ["O", 0.3156, 0.7932, 0.1707], ["O", 0.9885, 0.7569, 0.8472], ["O", 0.151, 0.0138, 0.0572], ["O", 0.5737, 0.4316, 0.8261], ["O", 0.7524, 0.511, 0.4826], ["Hf", 0.9238, 0.2824, 0.9589], ["Ti", 0.9833, 0.5209, 0.6397], ["O", 0.343, 0.5098, 0.1627], ["O", 0.1303, 0.8972, 0.6858], ["O", 0.4519, 0.1002, 0.347], ["O", 0.5773, 0.0338, 0.5303], ["O", 0.6417, 0.0703, 0.155], ["O", 0.2865, 0.3029, 0.9614], ["Ti", 0.0639, 0.1273, 0.1549], ["O", 0.0915, 0.1834, 0.3432], ["O", 0.6548, 0.4283, 0.249], ["Ti", 0.256, 0.9741, 0.7447], ["O", 0.7763, 0.2602, 0.5625], ["Ti", 0.7733, 0.4734, 0.1359], ["O", 0.8777, 0.6006, 0.1643], ["O", 0.7937, 0.6811, 0.9362], ["O", 0.7912, 0.3118, 0.0995], ["O", 0.8948, 0.479, 0.9647], ["O", 0.9292, 0.1597, 0.7866], ["Ti", 0.4235, 0.3746, 0.5614], ["Hf", 0.0558, 0.3565, 0.4111], ["Ti", 0.0651, 0.2115, 0.712], ["Hf", 0.1354, 0.8516, 0.1567], ["O", 0.1854, 0.6975, 0.539], ["Hf", 0.223, 0.4369, 0.844], ["O", 0.3498, 0.5683, 0.8892], ["O", 0.243, 0.0251, 0.4237], ["O", 0.8051, 0.0246, 0.4724], ["O", 0.6955, 0.2117, 0.331], ["O", 0.3112, 0.2761, 0.4946], ["Hf", 0.6618, 0.036, 0.3505], ["O", 0.3463, 0.4414, 0.7029], ["Ti", 0.7394, 0.3474, 0.4327], ["O", 0.6263, 0.9028, 0.9381], ["O", 0.093, 0.5398, 0.7503]]}, "structure_after_r2scan": {"lattice_angstrom": [[10.9, 0.442, 0.097], [0.442, 11.204, 0.122], [0.097, 0.122, 10.774]], "sites_fractional": [["O", 0.5386, 0.3755, 0.4551], ["O", 0.4932, 0.2569, 0.6832], ["O", 0.0185, 0.1115, 0.5739], ["O", 0.9302, 0.1253, 0.0673], ["O", 0.5464, 0.8884, 0.335], ["O", 0.7732, 0.3301, 0.8465], ["O", 0.0711, 0.32, 0.8418], ["Ti", 0.4679, 0.5853, 0.7816], ["Ti", 0.6563, 0.7469, 0.9527], ["O", 0.2505, 0.1721, 0.1499], ["Ti", 0.6825, 0.621, 0.5987], ["O", 0.3992, 0.9761, 0.6588], ["O", 0.6619, 0.5391, 0.0191], ["Ti", 0.7469, 0.5118, 0.8642], ["Ti", 0.083, 0.0232, 0.4347], ["O", 0.0428, 0.5278, 0.4615], ["Hf", 0.9891, 0.6378, 0.9862], ["O", 0.0516, 0.9817, 0.267], ["O", 0.1314, 0.4893, 0.0078], ["O", 0.3582, 0.7209, 0.7253], ["Hf", 0.8372, 0.0967, 0.6442], ["Hf", 0.2939, 0.0906, 0.964], ["Ti", 0.5204, 0.0933, 0.6928], ["O", 0.8147, 0.528, 0.6988], ["O", 0.379, 0.7837, 0.4695], ["O", 0.193, 0.3639, 0.2899], ["Ti", 0.8389, 0.8482, 0.4841], ["O", 0.4879, 0.7336, 0.9958], ["O", 0.4512, 0.9913, 0.0788], ["O", 0.1335, 0.73, 0.2937], ["Hf", 0.495, 0.819, 0.1797], ["O", 0.8721, 0.915, 0.6713], ["O", 0.348, 0.52, 0.4489], ["O", 0.8934, 0.7159, 0.3715], ["Ti", 0.58, 0.0429, 0.9945], ["O", 0.1598, 0.7069, 0.0329], ["Hf", 0.4511, 0.4787, 0.294], ["O", 0.6799, 0.7656, 0.1318], ["O", 0.4447, 0.3018, 0.2335], ["Hf", 0.6226, 0.2609, 0.1678], ["O", 0.7034, 0.7728, 0.5439], ["O", 0.0201, 0.8723, 0.4793], ["O", 0.9422, 0.6938, 0.5981], ["Ti", 0.0622, 0.6946, 0.4339], ["Ti", 0.0139, 0.8134, 0.6936], ["Hf", 0.4232, 0.9532, 0.4696], ["Hf", 0.3073, 0.1977, 0.3267], ["O", 0.8762, 0.3703, 0.3516], ["O", 0.4629, 0.0877, 0.8641], ["O", 0.7821, 0.8956, 0.3093], ["Ti", 0.2063, 0.3629, 0.1115], ["O", 0.4654, 0.6453, 0.2251], ["Ti", 0.8352, 0.7626, 0.2136], ["Ti", 0.3383, 0.6566, 0.553], ["O", 0.5143, 0.5878, 0.6078], ["O", 0.036, 0.3479, 0.6012], ["O", 0.2125, 0.1307, 0.7937], ["O", 0.6212, 0.6555, 0.7965], ["O", 0.6773, 0.1172, 0.7585], ["O", 0.3029, 0.9166, 0.9041], ["O", 0.9504, 0.8017, 0.1004], ["O", 0.0512, 0.2972, 0.1032], ["Ti", 0.621, 0.2818, 0.8222], ["Hf", 0.3351, 0.6477, 0.0667], ["O", 0.5883, 0.2284, 0.9801], ["O", 0.3118, 0.8189, 0.1602], ["O", 0.0153, 0.7576, 0.8452], ["O", 0.1463, 0.0135, 0.0511], ["O", 0.5753, 0.4426, 0.8127], ["O", 0.7203, 0.5213, 0.4786], ["Hf", 0.9253, 0.2758, 0.9589], ["Ti", 0.9801, 0.5223, 0.6354], ["O", 0.3233, 0.4914, 0.1536], ["O", 0.1455, 0.9084, 0.6889], ["O", 0.4609, 0.0957, 0.3504], ["O", 0.577, 0.0373, 0.5389], ["O", 0.6491, 0.0778, 0.1551], ["O", 0.2869, 0.3011, 0.9616], ["Ti", 0.0624, 0.1256, 0.1606], ["O", 0.083, 0.179, 0.3452], ["O", 0.6382, 0.4389, 0.2428], ["Ti", 0.2954, 0.8801, 0.7505], ["O", 0.7698, 0.2633, 0.569], ["Ti", 0.7712, 0.4801, 0.134], ["O", 0.8809, 0.5964, 0.1579], ["O", 0.8103, 0.6749, 0.9122], ["O", 0.7845, 0.3193, 0.0975], ["O", 0.8905, 0.4704, 0.9641], ["O", 0.938, 0.153, 0.7973], ["Ti", 0.4065, 0.3746, 0.5613], ["Hf", 0.0439, 0.3534, 0.4103], ["Ti", 0.0776, 0.2019, 0.7213], ["Hf", 0.129, 0.8509, 0.145], ["O", 0.1746, 0.6904, 0.5676], ["Hf", 0.2179, 0.4371, 0.8458], ["O", 0.3501, 0.5539, 0.906], ["O", 0.2518, 0.0275, 0.4273], ["O", 0.8059, 0.0239, 0.4759], ["O", 0.693, 0.2138, 0.3352], ["O", 0.3027, 0.2768, 0.5002], ["Hf", 0.6594, 0.0387, 0.3515], ["O", 0.3375, 0.4676, 0.6955], ["Ti", 0.725, 0.3526, 0.4368], ["O", 0.6565, 0.9085, 0.927], ["O", 0.0744, 0.5394, 0.7633]]}, "run_times": ["r²SCAN and HSE06 on the channel's crystal in our DFT code (8 atoms): 8 s on 16 vCPUs (Intel Xeon).", "melt, quench and vibrations of the glass with PET-MAD, 6 runs (105 atoms): 894 to 1,101 s each on 4 vCPUs (Intel Xeon).", "r²SCAN relaxation of the glass in our DFT code, 6 runs (105 atoms): 194 to 494 s each on 16 vCPUs (AMD EPYC).", "levels of the glass in our DFT code, once with HSE06 and twice with dielectric-dependent PBE0, 6 runs (105 atoms): 345 to 821 s each on 16 vCPUs (AMD EPYC, Intel Xeon).", "melt and quench of the insulator on the channel with PET-MAD, 10 runs (276 atoms): 770 to 1,872 s each on 16 vCPUs (AMD EPYC, Intel Xeon).", "r²SCAN relaxation of the stack in our DFT code, 10 runs (372 atoms): 232 to 627 s each on 16 vCPUs (AMD EPYC, Intel Xeon)."]}